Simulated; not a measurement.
{"formula": "C10H10F6O", "space_group": "P-1", "property": "Bader charges", "method": {"name": "r²SCAN+rVV10, with Bader's analysis of the density", "program": "our DFT code", "known_error": "In our tests on over 100 crystals, our DFT code's and VASP's mean charges of an element differed by 0.01 e in the median, and by about 0.3 e at most, in perchlorates, where our DFT code's match a calculation with all the electrons."}, "notes": ["Sites are numbered by element in the order of the structure's list, and are given only where an element's atoms differ by 0.05 e or more.", "A Bader charge is not an oxidation state: in a salt it's usually smaller, and in an alloy it also counts how the atoms share the space.", "Our own script averages the atoms' charges, and gives any maximum of the density on a bond between two like atoms of a non-metal or metalloid to those atoms.", "The remaining notes are on the crystal's structure and ground state.", "In a crystal of molecules, the gap in r²SCAN+rVV10 was typically 35 to 45% narrower than by G₀W₀ in our tests."], "structure": {"cell": {"a": 5.923, "b": 7.733, "c": 10.995, "alpha": 80.12, "beta": 86.78, "gamma": 79.45}, "sites": [["C", "2i", 0.02, 0.24, 0.3766], ["C", "2i", 0.0301, 0.0551, 0.3425], ["C", "2i", 0.065, 0.045, 0.205], ["C", "2i", 0.1317, 0.8505, 0.8775], ["C", "2i", 0.1515, 0.6551, 0.8819], ["C", "2i", 0.2187, 0.6552, 0.6124], ["C", "2i", 0.2421, 0.4541, 0.6124], ["C", "2i", 0.3439, 0.5429, 0.865], ["C", "2i", 0.3575, 0.3551, 0.8446], ["C", "2i", 0.4067, 0.334, 0.7073], ["H", "2i", -0.0048, 0.5989, 0.8942], ["H", "2i", 0.0877, 0.2262, 0.4694], ["H", "2i", 0.087, 0.905, 0.1946], ["H", "2i", 0.0972, 0.8803, 0.9712], ["H", "2i", 0.1303, 0.3192, 0.317], ["H", "2i", 0.1277, 0.9934, 0.6235], ["H", "2i", 0.1723, 0.9646, 0.3913], ["H", "2i", 0.2256, 0.0905, 0.171], ["H", "2i", 0.2943, 0.8928, 0.8459], ["H", "2i", 0.3129, 0.4269, 0.5218], ["O", "2i", 0.3909, 0.721, 0.5918], ["F", "2i", 0.0315, 0.3992, 0.6313], ["F", "2i", 0.156, 0.2992, 0.8799], ["F", "2i", 0.3782, 0.6352, 0.3226], ["F", "2i", 0.4035, 0.1614, 0.6983], ["F", "2i", 0.4494, 0.4056, 0.1511], ["F", "2i", 0.4737, 0.7578, 0.0881]], "relaxed_in": "r²SCAN+rVV10", "starting_structure": "a measured one from the Crystallography Open Database"}, "values": {"mean_charges_e": {"C": 0.46, "H": 0.06, "O": -1.19, "F": -0.67}, "charges_of_unlike_sites_e": {"C1": -0.03, "C2": 0.03, "C3": 0.03, "C4": 0.04, "C5": 0.08, "C6": 1.04, "C7": 0.52, "C8": 0.43, "C9": 1.24, "C10": 1.24, "H1": 0.09, "H2": 0.07, "H3": 0.03, "H4": 0.04, "H5": 0.06, "H6": 0.03, "H7": 0.03, "H8": 0.01, "H9": 0.04, "H10": 0.15}, "mean_basin_volumes_Å3": {"C": 7.1, "H": 6.1, "O": 17.6, "F": 14.4}}, "ground_state": {"method": "r²SCAN+rVV10", "program": "our DFT code", "energy_above_hull_meV_per_atom": 284, "magnetic_order": "none"}, "notes_on_the_results": {"notes": ["The basins leave out 3% of the cell, where the density is under 0.001 electrons per bohr³.", "The remaining notes are on the crystal's structure and ground state.", "Its volume ends 8% smaller than in the measured structure from which it began. The calculation leaves out thermal and zero-point expansion."]}, "run_times": {"this_property": ["Our DFT code, r²SCAN+rVV10 single point with Bader charges (54 atoms, 100 k-points): 38 s on 16 vCPUs (AMD EPYC)."]}}